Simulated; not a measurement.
{"formula": "Rb2NpS2Cl2", "space_group": "I4/mmm", "property": "relaxed structure and formation energy", "method": {"name": "r²SCAN+rVV10", "program": "dft", "known_error": "On compounds of Pa to Cm in our tests, with or without rVV10, it missed over 50 measured formation enthalpies by 0.07 to 0.08 eV per atom and 147 volumes by 2.2% on average."}, "notes": ["A learned potential took the relaxation's first steps, and DFT finished it. No distortion of lower symmetry was looked for, except any that an order of spins or orbitals brings, so the crystal may be unstable against one.", "In our tests the cohesive energies of Th to Cm missed by up to 1 eV per atom.", "A partly filled 5f shell has several states in r²SCAN, and a calculation can end in one that is up to 0.1 eV per atom above the lowest, with another gap and another ranking of the magnetic orders.", "The moments on neptunium are the spins alone, without the orbital moment, which opposes the spin and is usually as large or larger. The real moments on neptunium, and their order, may be quite different, or they may vanish.", "Neptunium has no stable isotope, so this crystal is radioactive.", "r²SCAN+rVV10 can choose the wrong magnetic order, or give one to a crystal that really has none."], "structure": {"cell": {"a": 5.238, "c": 16.474}, "sites": [["Rb", "4e", 0, 0, 0.3624], ["Np", "2a", 0, 0, 0], ["S", "4c", 0, 0.5, 0], ["Cl", "4e", 0, 0, 0.1651]], "relaxed_in": "r²SCAN+rVV10", "before_relaxation": {"source": "a calculated one from the Alexandria database", "space_group": "I4/mmm", "cell": {"a": 5.253, "c": 16.865}, "sites": [["Rb", "4e", 0, 0, 0.3614], ["Np", "2a", 0, 0, 0], ["S", "4c", 0, 0.5, 0], ["Cl", "4e", 0, 0, 0.1626]]}}, "values": {"formation_energy_eV_per_atom": -2.03, "cohesive_energy_eV_per_atom": 4.22, "band_gap_eV": 1.26, "gap_is_direct": false, "least_direct_gap_eV": 1.33, "density_g_per_cm3": 3.99, "volume_Å3_per_atom": 32.29, "magnetic_order": "antiferromagnetic", "kind_of_order_is_decided_in_this_method": true, "net_moment_μB_per_formula_unit": 0.0, "dimensions_of_bonding": 3, "is_polar": false, "nearest_neighbours_Å": {"Np–S": 2.62, "Np–Cl": 2.72, "Rb–Cl": 3.25}, "neighbours": {"Rb": "5 Cl (1 at 3.25 and 4 at 3.73 Å) and 4 S at 3.46 Å", "Np": "4 S at 2.62 Å and 2 Cl at 2.72 Å [NpS₄Cl₂ octahedron]", "S": "2 Np at 2.62 Å (180° apart) and 4 Rb at 3.46 Å", "Cl": "1 Np at 2.72 Å and 5 Rb (1 at 3.25 and 4 at 3.73 Å)"}}, "notes_on_the_results": {"notes": ["Through its 4 S and 2 Cl, Np shares corners with 4 Np (Np–S–Np 180°). That count leaves out Rb.", "The formation energy is relative to bcc Rb, α-Np, orthorhombic S₈ and Cl₂ molecules.", "No energy above the hull was calculated in this method.", "Its gap is called direct or indirect in the zone of the magnetic cell, which is twice as large as the crystal's primitive cell and folds its bands. r²SCAN puts the filled 5f levels of neptunium too high and the empty ones too low, so the real gap may be much wider than r²SCAN's.", "The f electrons can settle in several states here, and a plain start needn't reach the lowest. So after a first relaxation and search of the magnetic orders, the DFT code searched for it, on coarse settings and with no symmetry imposed. The r²SCAN+rVV10 structure and order were then found again, starting from that search's orbitals. A lower state may still exist, as in a larger cell. Each search of the orbitals was also tried with a negligible U, of 10⁻⁶ eV, which can change where it ends. The crystal isn't compared with competing phases, since their orbitals weren't searched in that way. The ground state wasn't run with spin–orbit coupling, since such a run can't be started from chosen orbitals here."]}, "run_times": {"relaxation_and_ground_state": ["The learned potential PET-OMat, first guess at the structure, which DFT may not use (7 atoms): 12 s on 4 vCPUs (AMD EPYC).", "r²SCAN+rVV10 single point, 23 runs: from 19 s (7 atoms, 147 k-points, light settings) to 4.5 min (7 atoms, 256 k-points, spin-polarised) on 4 vCPUs (Intel Xeon), summing to 33 min.", "r²SCAN+rVV10 single point, 7 runs (spin-polarised): from 22 s (7 atoms, 392 k-points) to 1.8 min (14 atoms, 144 k-points, light settings) on 16 vCPUs, summing to 5.7 min.", "r²SCAN+rVV10 relaxation, 5 runs (spin-polarised): from 45 s (7 atoms, 200 k-points, 5 steps) to 4.1 min (7 atoms, 189 k-points, 6 steps) on 16 vCPUs (Intel Xeon), summing to 10 min.", "r²SCAN+rVV10 relaxation (7 atoms, 96 k-points, spin-polarised, 7 steps): 4.2 min on 4 vCPUs (Intel Xeon).", "r²SCAN+rVV10 search for the lowest filling of the orbitals, 6 runs (spin-polarised, light settings): from 57 s (7 atoms, 16 k-points) to 9.3 min (14 atoms, 6 k-points) on 4 vCPUs (Intel Xeon), summing to 18 min.", "r²SCAN+rVV10 single point with band energies, 2 runs (14 atoms, 128 k-points, bands at 32 k-points, spin-polarised): 6.0 to 6.9 min each on 4 vCPUs (Intel Xeon).", "Together these used 8.9 vCPU-hours."]}}